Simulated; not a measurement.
{"formula": "Ba3WO6", "space_group": "P1", "property": "electric field gradients and quadrupole couplings", "method": {"name": "r²SCAN", "program": "dft", "known_error": "In our tests on 74 crystals, 83 quadrupole couplings of various elements lay typically 10% from the measured ones, and within 25% four times in five, though small ones can be far off."}, "notes": ["The gradients are for atoms at rest. Vzz is the tensor's principal value of largest size. A coupling is the size of eQVzz/h, for the isotope's tabulated quadrupole moment Q (Stone, IAEA, INDC(NDS)-0833, 2021). A site's number counts its element's sites in the structure's order.", "Spin–orbit coupling is left out, which can move the gradients at and beside W. In our tests it moved some heavy elements' by next to nothing, and Bi's in Bi₂Se₃ by over half.", "We haven't compared a gradient at W1, W2, W3, W4, W5 and W6 with measurement, so the known error doesn't cover it.", "The remaining notes are on the crystal's structure and ground state.", "In a wide-gap oxide of Ti, V, Nb, Ta, Mo or W, the gap in r²SCAN is typically 0 to 15% below the measured edge of absorption, by our tests."], "caution": "Some of these results are doubtful; see the notes after them.", "values": {"sites": {"Ba1": {"Vzz_1e21_V_per_m2": -9.62, "asymmetry": 0.95, "isotope": "137Ba", "quadrupole_coupling_size_MHz": 54.9, "highest_NQR_line_MHz": 31.3}, "Ba2": {"Vzz_1e21_V_per_m2": -11.4, "asymmetry": 0.75, "isotope": "137Ba", "quadrupole_coupling_size_MHz": 64.8, "highest_NQR_line_MHz": 35.3}, "Ba3": {"Vzz_1e21_V_per_m2": 8.87, "asymmetry": 0.6, "isotope": "137Ba", "quadrupole_coupling_size_MHz": 50.6, "highest_NQR_line_MHz": 26.8}, "Ba4": {"Vzz_1e21_V_per_m2": -14.4, "asymmetry": 0.39, "isotope": "137Ba", "quadrupole_coupling_size_MHz": 82.2, "highest_NQR_line_MHz": 42.1}, "Ba5": {"Vzz_1e21_V_per_m2": 7.73, "asymmetry": 0.57, "isotope": "137Ba", "quadrupole_coupling_size_MHz": 44.1, "highest_NQR_line_MHz": 23.2}, "Ba6": {"Vzz_1e21_V_per_m2": -8.41, "asymmetry": 0.69, "isotope": "137Ba", "quadrupole_coupling_size_MHz": 48.0, "highest_NQR_line_MHz": 25.8}, "Ba7": {"Vzz_1e21_V_per_m2": 6.98, "asymmetry": 0.66, "isotope": "137Ba", "quadrupole_coupling_size_MHz": 39.9, "highest_NQR_line_MHz": 21.3}, "Ba8": {"Vzz_1e21_V_per_m2": 6.44, "asymmetry": 0.91, "isotope": "137Ba", "quadrupole_coupling_size_MHz": 36.7, "highest_NQR_line_MHz": 20.7}, "Ba9": {"Vzz_1e21_V_per_m2": 9.37, "asymmetry": 0.91, "isotope": "137Ba", "quadrupole_coupling_size_MHz": 53.5, "highest_NQR_line_MHz": 30.2}, "Ba10": {"Vzz_1e21_V_per_m2": 12.2, "asymmetry": 0.64, "isotope": "137Ba", "quadrupole_coupling_size_MHz": 69.5, "highest_NQR_line_MHz": 37.0}, "Ba11": {"Vzz_1e21_V_per_m2": -16.8, "asymmetry": 0.24, "isotope": "137Ba", "quadrupole_coupling_size_MHz": 96.0, "highest_NQR_line_MHz": 48.5}, "Ba12": {"Vzz_1e21_V_per_m2": 5.98, "asymmetry": 0.54, "isotope": "137Ba", "quadrupole_coupling_size_MHz": 34.1, "highest_NQR_line_MHz": 17.9}, "Ba13": {"Vzz_1e21_V_per_m2": -8.04, "asymmetry": 0.75, "isotope": "137Ba", "quadrupole_coupling_size_MHz": 45.9, "highest_NQR_line_MHz": 25.0}, "Ba14": {"Vzz_1e21_V_per_m2": 8.74, "asymmetry": 0.72, "isotope": "137Ba", "quadrupole_coupling_size_MHz": 49.9, "highest_NQR_line_MHz": 27.0}, "Ba15": {"Vzz_1e21_V_per_m2": -5.99, "asymmetry": 0.07, "isotope": "137Ba", "quadrupole_coupling_size_MHz": 34.2, "highest_NQR_line_MHz": 17.1}, "Ba16": {"Vzz_1e21_V_per_m2": -10.0, "asymmetry": 0.99, "isotope": "137Ba", "quadrupole_coupling_size_MHz": 57.3, "highest_NQR_line_MHz": 33.0}, "Ba17": {"Vzz_1e21_V_per_m2": -6.77, "asymmetry": 0.54, "isotope": "137Ba", "quadrupole_coupling_size_MHz": 38.7, "highest_NQR_line_MHz": 20.2}, "Ba18": {"Vzz_1e21_V_per_m2": -8.09, "asymmetry": 0.88, "isotope": "137Ba", "quadrupole_coupling_size_MHz": 46.2, "highest_NQR_line_MHz": 25.9}, "W1": {"Vzz_1e21_V_per_m2": 7.0, "asymmetry": 0.09}, "W2": {"Vzz_1e21_V_per_m2": -11.6, "asymmetry": 0.58}, "W3": {"Vzz_1e21_V_per_m2": -7.77, "asymmetry": 0.45}, "W4": {"Vzz_1e21_V_per_m2": 12.3, "asymmetry": 0.45}, "W5": {"Vzz_1e21_V_per_m2": -7.72, "asymmetry": 0.44}, "W6": {"Vzz_1e21_V_per_m2": -3.13, "asymmetry": 0.55}, "O1": {"Vzz_1e21_V_per_m2": 0.49, "asymmetry": 0.62, "Vzz_axis": "at 68° to its shortest bond (to W)", "isotope": "17O", "quadrupole_coupling_size_MHz": 0.304, "highest_NQR_line_MHz": 0.086}, "O2": {"Vzz_1e21_V_per_m2": 0.88, "asymmetry": 0.39, "Vzz_axis": "at 55° to its shortest bond (to W)", "isotope": "17O", "quadrupole_coupling_size_MHz": 0.547, "highest_NQR_line_MHz": 0.159}, "O3": {"Vzz_1e21_V_per_m2": -1.21, "asymmetry": 0.42, "Vzz_axis": "at 82° to its shortest bond (to W)", "isotope": "17O", "quadrupole_coupling_size_MHz": 0.751, "highest_NQR_line_MHz": 0.218}, "O4": {"Vzz_1e21_V_per_m2": 0.65, "asymmetry": 0.54, "Vzz_axis": "at 15° to its shortest bond (to W)", "isotope": "17O", "quadrupole_coupling_size_MHz": 0.404, "highest_NQR_line_MHz": 0.115}, "O5": {"Vzz_1e21_V_per_m2": -1.58, "asymmetry": 0.9, "Vzz_axis": "at 75° to its shortest bond (to W)", "isotope": "17O", "quadrupole_coupling_size_MHz": 0.978, "highest_NQR_line_MHz": 0.263}, "O6": {"Vzz_1e21_V_per_m2": 1.05, "asymmetry": 0.6, "Vzz_axis": "at 51° to its shortest bond (to W)", "isotope": "17O", "quadrupole_coupling_size_MHz": 0.649, "highest_NQR_line_MHz": 0.183}, "O7": {"Vzz_1e21_V_per_m2": 1.15, "asymmetry": 0.28, "Vzz_axis": "at 15° to its shortest bond (to W)", "isotope": "17O", "quadrupole_coupling_size_MHz": 0.713, "highest_NQR_line_MHz": 0.211}, "O8": {"Vzz_1e21_V_per_m2": -2.35, "asymmetry": 0.61, "Vzz_axis": "at 81° to its shortest bond (to W)", "isotope": "17O", "quadrupole_coupling_size_MHz": 1.45, "highest_NQR_line_MHz": 0.411}, "O9": {"Vzz_1e21_V_per_m2": -1.4, "asymmetry": 0.64, "Vzz_axis": "at 88° to its shortest bond (to W)", "isotope": "17O", "quadrupole_coupling_size_MHz": 0.865, "highest_NQR_line_MHz": 0.243}, "O10": {"Vzz_1e21_V_per_m2": 0.71, "asymmetry": 0.22, "Vzz_axis": "at 68° to its shortest bond (to W)", "isotope": "17O", "quadrupole_coupling_size_MHz": 0.439, "highest_NQR_line_MHz": 0.13}, "O11": {"Vzz_1e21_V_per_m2": -1.33, "asymmetry": 0.93, "Vzz_axis": "at 83° to its shortest bond (to W)", "isotope": "17O", "quadrupole_coupling_size_MHz": 0.825, "highest_NQR_line_MHz": 0.221}, "O12": {"Vzz_1e21_V_per_m2": -0.77, "asymmetry": 0.55, "Vzz_axis": "at 88° to its shortest bond (to W)", "isotope": "17O", "quadrupole_coupling_size_MHz": 0.478, "highest_NQR_line_MHz": 0.136}, "O13": {"Vzz_1e21_V_per_m2": -1.08, "asymmetry": 0.87, "Vzz_axis": "at 89° to its shortest bond (to W)", "isotope": "17O", "quadrupole_coupling_size_MHz": 0.67, "highest_NQR_line_MHz": 0.181}, "O14": {"Vzz_1e21_V_per_m2": -0.96, "asymmetry": 0.56, "Vzz_axis": "at 90° to its shortest bond (to W)", "isotope": "17O", "quadrupole_coupling_size_MHz": 0.594, "highest_NQR_line_MHz": 0.169}, "O15": {"Vzz_1e21_V_per_m2": 1.16, "asymmetry": 0.55, "Vzz_axis": "at 50° to its shortest bond (to W)", "isotope": "17O", "quadrupole_coupling_size_MHz": 0.72, "highest_NQR_line_MHz": 0.205}, "O16": {"Vzz_1e21_V_per_m2": 1.69, "asymmetry": 0.37, "Vzz_axis": "at 77° to its shortest bond (to W)", "isotope": "17O", "quadrupole_coupling_size_MHz": 1.05, "highest_NQR_line_MHz": 0.307}, "O17": {"Vzz_1e21_V_per_m2": 0.98, "asymmetry": 0.74, "Vzz_axis": "at 83° to its shortest bond (to W)", "isotope": "17O", "quadrupole_coupling_size_MHz": 0.607, "highest_NQR_line_MHz": 0.168}, "O18": {"Vzz_1e21_V_per_m2": 0.66, "asymmetry": 0.54, "Vzz_axis": "at 21° to its shortest bond (to W)", "isotope": "17O", "quadrupole_coupling_size_MHz": 0.407, "highest_NQR_line_MHz": 0.116}, "O19": {"Vzz_1e21_V_per_m2": -1.15, "asymmetry": 0.43, "Vzz_axis": "at 85° to its shortest bond (to W)", "isotope": "17O", "quadrupole_coupling_size_MHz": 0.711, "highest_NQR_line_MHz": 0.206}, "O20": {"Vzz_1e21_V_per_m2": 0.66, "asymmetry": 0.96, "Vzz_axis": "at 45° to its shortest bond (to W)", "isotope": "17O", "quadrupole_coupling_size_MHz": 0.407, "highest_NQR_line_MHz": 0.108}, "O21": {"Vzz_1e21_V_per_m2": 0.62, "asymmetry": 0.39, "Vzz_axis": "at 21° to its shortest bond (to W)", "isotope": "17O", "quadrupole_coupling_size_MHz": 0.382, "highest_NQR_line_MHz": 0.111}, "O22": {"Vzz_1e21_V_per_m2": -0.61, "asymmetry": 0.62, "Vzz_axis": "at 55° to its shortest bond (to W)", "isotope": "17O", "quadrupole_coupling_size_MHz": 0.378, "highest_NQR_line_MHz": 0.106}, "O23": {"Vzz_1e21_V_per_m2": 0.99, "asymmetry": 0.2, "Vzz_axis": "at 90° to its shortest bond (to W)", "isotope": "17O", "quadrupole_coupling_size_MHz": 0.612, "highest_NQR_line_MHz": 0.182}, "O24": {"Vzz_1e21_V_per_m2": -0.77, "asymmetry": 0.71, "Vzz_axis": "along a", "isotope": "17O", "quadrupole_coupling_size_MHz": 0.477, "highest_NQR_line_MHz": 0.133}, "O25": {"Vzz_1e21_V_per_m2": 1.51, "asymmetry": 0.94, "Vzz_axis": "at 13° to its shortest bond (to W)", "isotope": "17O", "quadrupole_coupling_size_MHz": 0.935, "highest_NQR_line_MHz": 0.25}, "O26": {"Vzz_1e21_V_per_m2": -0.75, "asymmetry": 0.49, "Vzz_axis": "at 73° to its shortest bond (to W)", "isotope": "17O", "quadrupole_coupling_size_MHz": 0.464, "highest_NQR_line_MHz": 0.134}, "O27": {"Vzz_1e21_V_per_m2": 1.16, "asymmetry": 0.2, "Vzz_axis": "at 85° to its shortest bond (to W)", "isotope": "17O", "quadrupole_coupling_size_MHz": 0.716, "highest_NQR_line_MHz": 0.213}, "O28": {"Vzz_1e21_V_per_m2": 0.43, "asymmetry": 0.84, "Vzz_axis": "at 47° to its shortest bond (to W)", "isotope": "17O", "quadrupole_coupling_size_MHz": 0.269, "highest_NQR_line_MHz": 0.073}, "O29": {"Vzz_1e21_V_per_m2": -1.27, "asymmetry": 0.37, "Vzz_axis": "at 88° to its shortest bond (to W)", "isotope": "17O", "quadrupole_coupling_size_MHz": 0.784, "highest_NQR_line_MHz": 0.229}, "O30": {"Vzz_1e21_V_per_m2": -1.23, "asymmetry": 0.41, "Vzz_axis": "towards a neighbouring W", "isotope": "17O", "quadrupole_coupling_size_MHz": 0.761, "highest_NQR_line_MHz": 0.221}, "O31": {"Vzz_1e21_V_per_m2": -0.95, "asymmetry": 0.5, "Vzz_axis": "at 84° to its shortest bond (to W)", "isotope": "17O", "quadrupole_coupling_size_MHz": 0.59, "highest_NQR_line_MHz": 0.169}, "O32": {"Vzz_1e21_V_per_m2": -0.81, "asymmetry": 0.53, "Vzz_axis": "at 62° to its shortest bond (to W)", "isotope": "17O", "quadrupole_coupling_size_MHz": 0.5, "highest_NQR_line_MHz": 0.143}, "O33": {"Vzz_1e21_V_per_m2": 0.99, "asymmetry": 0.78, "Vzz_axis": "at 87° to its shortest bond (to W)", "isotope": "17O", "quadrupole_coupling_size_MHz": 0.613, "highest_NQR_line_MHz": 0.168}, "O34": {"Vzz_1e21_V_per_m2": 0.42, "asymmetry": 0.88, "Vzz_axis": "towards a neighbouring W", "isotope": "17O", "quadrupole_coupling_size_MHz": 0.261, "highest_NQR_line_MHz": 0.07}, "O35": {"Vzz_1e21_V_per_m2": 1.05, "asymmetry": 0.65, "Vzz_axis": "at 61° to its shortest bond (to W)", "isotope": "17O", "quadrupole_coupling_size_MHz": 0.653, "highest_NQR_line_MHz": 0.183}, "O36": {"Vzz_1e21_V_per_m2": -1.12, "asymmetry": 0.85, "Vzz_axis": "at 71° to its shortest bond (to W)", "isotope": "17O", "quadrupole_coupling_size_MHz": 0.694, "highest_NQR_line_MHz": 0.188}}}, "structure": {"cell": {"a": 10.686, "b": 10.559, "c": 10.661, "alpha": 79.94, "beta": 69.73, "gamma": 59.86}, "sites": [["Ba", "1a", 0, 0, 0], ["Ba", "1a", 0.0296, 0.0684, 0.6357], ["Ba", "1a", 0.1029, 0.3801, 0.3822], ["Ba", "1a", 0.0813, 0.7539, 0.5051], ["Ba", "1a", 0.2264, 0.661, 0.128], ["Ba", "1a", 0.2945, 0.2994, -0.0055], ["Ba", "1a", 0.3084, 0.0483, 0.81], ["Ba", "1a", 0.3664, 0.3555, 0.596], ["Ba", "1a", 0.3958, 0.0194, 0.4504], ["Ba", "1a", 0.4894, 0.6767, 0.337], ["Ba", "1a", 0.569, 0.7329, 0.9551], ["Ba", "1a", 0.6076, 0.0177, 0.1069], ["Ba", "1a", 0.6655, 0.3452, 0.8948], ["Ba", "1a", 0.7067, 0.3701, 0.5442], ["Ba", "1a", 0.7159, 0.71, 0.5921], ["Ba", "1a", 0.7731, 0.0389, 0.3665], ["Ba", "1a", 0.871, 0.3724, 0.1366], ["Ba", "1a", 0.9872, 0.6691, 0.8829], ["W", "1a", 0.0089, 0.3805, 0.7384], ["W", "1a", 0.177, 0.0303, 0.2446], ["W", "1a", 0.3447, 0.692, 0.7531], ["W", "1a", 0.5187, 0.3618, 0.2389], ["W", "1a", 0.6753, 0.0374, 0.7421], ["W", "1a", 0.8516, 0.6849, 0.2399], ["O", "1a", 0.033, 0.5156, 0.1476], ["O", "1a", 0.0581, 0.5204, 0.6236], ["O", "1a", 0.065, 0.9298, 0.2498], ["O", "1a", 0.1389, 0.1226, 0.0801], ["O", "1a", 0.1363, 0.8147, 0.7505], ["O", "1a", 0.1478, 0.359, 0.8271], ["O", "1a", 0.1919, 0.2226, 0.6127], ["O", "1a", 0.2158, 0.9288, 0.4145], ["O", "1a", 0.2963, 0.1258, 0.2348], ["O", "1a", 0.2848, 0.565, 0.8766], ["O", "1a", 0.2985, 0.8046, 0.9088], ["O", "1a", 0.3332, 0.518, 0.34], ["O", "1a", 0.3624, 0.8604, 0.1622], ["O", "1a", 0.3938, 0.5908, 0.5966], ["O", "1a", 0.4011, 0.8369, 0.6435], ["O", "1a", 0.4351, 0.3504, 0.1133], ["O", "1a", 0.4799, 0.2185, 0.3518], ["O", "1a", 0.5251, 0.0176, 0.9004], ["O", "1a", 0.5544, 0.5818, 0.7536], ["O", "1a", 0.5665, 0.5065, 0.1211], ["O", "1a", 0.5676, 0.0328, 0.6286], ["O", "1a", 0.6294, 0.3649, 0.3471], ["O", "1a", 0.553, 0.2485, 0.7533], ["O", "1a", 0.6745, 0.8529, 0.3381], ["O", "1a", 0.7185, 0.2029, 0.1367], ["O", "1a", 0.7408, 0.693, 0.1264], ["O", "1a", 0.7979, 0.8282, 0.7284], ["O", "1a", 0.7842, 0.5577, 0.3631], ["O", "1a", 0.7775, 0.0487, 0.8555], ["O", "1a", 0.8417, 0.5115, 0.8651], ["O", "1a", 0.8212, 1.0582, 0.5821], ["O", "1a", 0.8975, 0.3856, 0.6283], ["O", "1a", 0.9126, 0.8127, 0.1137], ["O", "1a", 0.9561, 0.6863, 0.3565], ["O", "1a", 1.001, 0.194, 0.3489], ["O", "1a", 0.9832, 0.2189, 0.8408]], "relaxed_in": "r²SCAN", "starting_structure": "a guess, made by putting other elements into another crystal's structure, and relaxing or resizing it with learned potentials"}, "ground_state": {"method": "r²SCAN", "program": "dft", "energy_above_hull_meV_per_atom": 0, "magnetic_order": "none"}, "notes_on_the_results": {"notes": ["By Löwdin's projections, O16's p orbital along the axis of Vzz holds 1.62 electrons, and the two across it 1.65 each on average; O5's p orbital along the axis of Vzz holds 1.66 electrons, and the two across it 1.64 each on average; O8's p orbital along the axis of Vzz holds 1.68 electrons, and the two across it 1.64 each on average. These counts move charge from anions to cations, so they compare only between sites with like neighbours, and to about 0.03 electron. In our tests an imbalance of under 0.2 electron followed the gradient poorly.", "Where the asymmetry is near 1, Vzz's sign and axis say little.", "The remaining notes are on the crystal's structure and ground state.", "The crystal's relaxation moved far from the starting structure."]}, "run_times": {"this_property": ["r²SCAN single point with electric field gradients (60 atoms, 48 k-points): 92 s on 16 vCPUs (AMD EPYC).", "r²SCAN single point (60 atoms, 48 k-points): 2.6 min on 16 vCPUs (AMD EPYC).", "Together these used 67 vCPU-minutes."]}}